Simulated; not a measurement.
{"subject": "A step of wet etching: the Si–Sb bond of Si(OH)₃–SbH₂, attacked in water by HO₂⁻, as an oxidant, with 3 further water molecules", "context": "The cluster is a free molecule that stands for one site of antimony-doped silicon, with no lattice to hold it. The etchant is met in the SC-1 clean. Clusters and etchants are crossed systematically, so this needn't be a workable etch, and one step's rate isn't a film's etch rate.", "cluster_smiles": "O[Si:1](O)(O)[SbH2:2]", "etchant_smiles": "[O-:3][OH:4]", "numbered_atoms": "1 is the centre, 2 leaves it, and 3 or an atom like it attacks, and parts from 4. Protons on N, O, S and halogens are free to move, so the names are of the starting forms.", "total_charge": -1, "method": {"search": "A learned potential (OrbMol-v2), with a correction for the solvent that we fitted to DFT, searched at random for the complexes, intermediates and saddles, with protons passing directly or by way of the other molecules. It kept only paths on which the named etchant breaks the named bond, though a water may bind the centre too, and which leave the cluster's other bonds whole. So an attack by another of the molecules, on another bond or on a capping group may be faster. Most of that search ran on a quicker network that we taught to copy the potential, which then refined the lowest. All structures are closed shells, so no path by way of radicals, or of the solid's own electrons and holes, was searched.", "structures_and_vibrations": "B3LYP-D4 in PySCF, in a C-PCM continuum of water with SMD's radii (but at least 2 Å for metals), then converged the lowest candidates, followed each saddle downhill to both its ends by relaxations in short steps, and gave the vibrations, by differences of its forces. Its basis is def2-SVP on H to F, and def2-TZVP on heavier atoms without the main groups' f functions, with diffuse functions on N, chalcogens and halogens. Every structure, vibration and energy here is from DFT or beyond. ", "energies": "Final energies are single points by PySCF, in the def2-TZVPD basis with density fitting, in SMD's continuum of water at 25 °C, with SMD18's radii for Br and I and at least 2 Å for each metal. Elements past Kr have def2's scalar-relativistic core potentials, and there is no other relativity, no spin–orbit coupling and no counterpoise correction. The second continuum is C-PCM, with 1.2 times the van der Waals radii (1.32 Å for H, and at least 2.4 Å for metals) and no surface tensions. The values in a vacuum are on the same structures. There most ions with two or more negative charges don't bind their last electrons, which only the basis holds in. CCSD(T) is a composite estimate of its basis limit in a vacuum, with ωB97M-V's solvation energy added: Hartree–Fock in quadruple zeta, MP2's correlation extrapolated from triple and quadruple zeta (both by PySCF), and Psi4's DLPNO-CCSD(T) less its local MP2 in triple zeta, with its normal cut-offs, but for a tight one on pairs and looser ones on triples. The bases are jun-cc-pV(n+d)Z for H, B to F and Al to Cl, cc-pwCVnZ for the d block, and aug-cc-pwCVnZ less its highest diffuse shell for the heavier p block, with core potentials from Cu on. The d block's outer cores and the heavier p block's d shells are correlated, and other cores are frozen. On 14 small reactions of ours, the local approximation was 0.014 eV (0.6% of their mean size) from canonical CCSD(T) on average, and at most 0.04 eV (3%), and bound every complex a little too weakly.", "charges_and_bond_orders": "Charges, Wiberg's bond orders (both in intrinsic atomic orbitals) and frontier levels are ωB97M-V's in SMD. Atoms are numbered by their lines in that point's own structure, and angles are in degrees.", "free_energies": "A free energy adds to each method's energy the zero-point and thermal terms of a rigid rotor and harmonic oscillator, with Grimme's free-rotor entropy for soft modes, at 1 mol/L. Each state is the lowest arrangement that was found for it, with no symmetry number or entropy of conformers, so values are for one bond. Changes of conformer and of hydrogen bonds, the moves of protons away from an intermediate's centre or within the reactants' and products' complexes, and a metal's uptake of water are all taken to be fast.", "barriers_and_rates": "The barrier is the largest rise in free energy along the path, from the separate reactants, their complex, or any intermediate that is reached before that rise's top. B3LYP-D4, with estimated thermal terms, judges which minima off the path are so reached. But where such a minimum seemed deep enough to raise the barrier, and its way in lay within about 30 kJ/mol of that top, ωB97M-V at 25 °C settles it for all methods. Every method's barrier is along the path that is lowest by ωB97M-V, which needn't be its own lowest. Rates are Eyring's, with no tunnelling or recrossing. The continuum is that of pure water at 25 °C at every temperature, which is a rough stand-in for a hot or concentrated bath, and its own entropy is counted in the energy. Bringing molecules together costs a gas's entropy here, so a barrier from the separate reactants probably grows too fast with temperature, by roughly 15 kJ/mol in 100 K, and these rates give no reliable activation energy."}, "known_errors": "These calculations missed their check against measurements, in every method. On 31 measured rates of molecules in water, ωB97M-V's barriers are 13 kJ/mol (17%) off on average, which is over a hundredfold in rate. It orders 49 of 53 clearly different pairs of molecules' rates rightly, but its differences are about as far off as the measured ones are large. Against 19 etch rates of Si, Ge and their compounds, each taken as one site's barrier, it's 27 kJ/mol (30%) off, and orders only 16 of 21 clear pairs rightly, so it doesn't predict selectivities. Its 22 activation energies are 30 kJ/mol (51%) too low on average. No molecule tested an oxidation, fluoride's attack on Si, or any bond of Si or Ge but Si–O, and nothing tested HfO₂, ZrO₂, a low-k film or any III–V compound but AlN. In our oxidations by peroxides, ωB97M-V is on average 14 kJ/mol (about 12% of the barrier) above CCSD(T) at 100 highest saddles whose O–O is over 1.7 Å, by up to 49, but on average level with it at 292 shorter ones. So a barrier with a long O–O is probably too high, and its choice between two mechanisms with unlike O–O lengths is unreliable. The products' complex is the lowest oxidised form that was found, which may lie further steps beyond the last saddle. In our own tests, three new searches in place of the one, with an earlier and less thorough way of following them up, moved 102 barriers by 4 kJ/mol (6%) on average, 13 of them by over 10, and by at most 26. Converging and vibrating the structures again in a triple-zeta basis on every atom moved 21 smaller cases' barriers by 1.2 kJ/mol (1.4%) on average, and by at most 4. The forces leave out the grid's response. Adding it, on a finer grid, moved 34 structures' free energies by 0.3 kJ/mol on average (0.4% of a typical barrier), and by at most 3.", "separate_reactants": {"about": "The zero of every level is the cluster alone at 1 mol/L, and the etchant together with its waters at 1 mol/L, each in the continuum. The etchant's waters are arranged as in a further search, for forms with fewer hydrogen bonds, whose softer vibrations lower the free energy. ", "cluster": {"centre": "Si2", "centre's_charge": 1.55, "centre's_neighbours": [{"atoms": "Si2–Sb5", "group": "SbH₂, which leaves", "length_ang": 2.591, "bond_order": 0.91, "charge": 0.13}, {"atoms": "Si2–O1", "group": "OH", "length_ang": 1.649, "bond_order": 0.73, "charge": -0.92, "hydrogen_bonds_accepted": 0, "angle_from_the_leaving_atom": 112}, {"atoms": "Si2–O3", "group": "OH", "length_ang": 1.649, "bond_order": 0.73, "charge": -0.92, "hydrogen_bonds_accepted": 0, "angle_from_the_leaving_atom": 112}, {"atoms": "Si2–O4", "group": "OH", "length_ang": 1.649, "bond_order": 0.74, "charge": -0.92, "hydrogen_bonds_accepted": 0, "angle_from_the_leaving_atom": 115}], "highest_filled_eV": -8.813, "lowest_empty_eV": 0.687}, "etchant_with_its_waters": {"molecules": "HO₂⁻ + 3 H₂O", "highest_filled_eV": -8.871, "imaginary_modes_counted_as_real_per_cm": ["54i"]}}, "mechanism": "oxidation in several steps", "lowest_path_found": [{"point": "the reactants' complex", "molecules": "SbSiH₄O₃⁻ + H₂O₂ + 3 H₂O", "free_energy_at_25_C_kJ_per_mol": {"ωB97M-V": -1.9, "PBE0-D3(BJ)": -6.2, "r²SCAN-D4": -8.1, "LC-ωPBE-D3(BJ)": -0.9, "ωB97M-V in C-PCM": -9.6}, "energy_without_thermal_terms_by_ωB97M-V_kJ_per_mol": -80.3, "centre": "Si2", "centre's_charge": 1.54, "centre's_neighbours": [{"atoms": "Si2–Sb5", "group": "SbH₂, which leaves", "length_ang": 2.607, "bond_order": 0.86, "charge": 0.04}, {"atoms": "Si2–O1", "group": "OH", "length_ang": 1.667, "bond_order": 0.7, "charge": -0.95, "hydrogen_bonds_accepted": 0, "angle_from_the_leaving_atom": 107}, {"atoms": "Si2–O3", "group": "O", "length_ang": 1.598, "bond_order": 0.91, "charge": -1.03, "hydrogen_bonds_accepted": 3, "angle_from_the_leaving_atom": 111}, {"atoms": "Si2–O4", "group": "OH", "length_ang": 1.664, "bond_order": 0.71, "charge": -0.92, "hydrogen_bonds_accepted": 0, "angle_from_the_leaving_atom": 111}], "imaginary_modes_counted_as_real_per_cm": ["71i"]}, {"point": "saddle 1", "what": "Between the two ends of its descents, Si2–O7 forms.", "unstable_mode_per_cm": "114i", "that_mode_mostly_changes": ["Si2–O7"], "free_energy_at_25_C_kJ_per_mol": {"ωB97M-V": 34.3, "PBE0-D3(BJ)": 37.0, "r²SCAN-D4": 31.0, "LC-ωPBE-D3(BJ)": 41.0, "ωB97M-V in C-PCM": 25.7}, "energy_without_thermal_terms_by_ωB97M-V_kJ_per_mol": -52.0, "centre": "Si2", "centre's_charge": 1.52, "centre's_neighbours": [{"atoms": "Si2–Sb5", "group": "SbH₂, which leaves", "length_ang": 2.593, "bond_order": 0.87, "charge": 0.07}, {"atoms": "Si2–O1", "group": "OH", "length_ang": 1.657, "bond_order": 0.73, "charge": -0.93, "hydrogen_bonds_accepted": 0, "angle_from_the_leaving_atom": 117}, {"atoms": "Si2–O3", "group": "OH", "length_ang": 1.695, "bond_order": 0.65, "charge": -0.94, "hydrogen_bonds_accepted": 0, "angle_from_the_leaving_atom": 102}, {"atoms": "Si2–O4", "group": "OH", "length_ang": 1.664, "bond_order": 0.72, "charge": -0.93, "hydrogen_bonds_accepted": 0, "angle_from_the_leaving_atom": 118}, {"atoms": "Si2–O7", "group": "O(O)", "length_ang": 2.335, "bond_order": 0.22, "charge": -0.54, "hydrogen_bonds_accepted": 2, "angle_from_the_leaving_atom": 78}]}, {"point": "intermediate 1", "what": "an adduct", "molecules": "SbSiH₆O₅⁻ + 3 H₂O", "free_energy_at_25_C_kJ_per_mol": {"ωB97M-V": 12.5, "PBE0-D3(BJ)": 17.6, "r²SCAN-D4": 5.9, "LC-ωPBE-D3(BJ)": 23.1, "ωB97M-V in C-PCM": 3.8}, "energy_without_thermal_terms_by_ωB97M-V_kJ_per_mol": -75.6, "centre": "Si2", "centre's_charge": 1.56, "centre's_neighbours": [{"atoms": "Si2–Sb5", "group": "SbH₂, which leaves", "length_ang": 2.659, "bond_order": 0.78, "charge": -0.01}, {"atoms": "Si2–O1", "group": "OH", "length_ang": 1.746, "bond_order": 0.58, "charge": -0.96, "hydrogen_bonds_accepted": 0, "angle_from_the_leaving_atom": 90}, {"atoms": "Si2–O3", "group": "OH", "length_ang": 1.688, "bond_order": 0.69, "charge": -0.93, "hydrogen_bonds_accepted": 0, "angle_from_the_leaving_atom": 126}, {"atoms": "Si2–O4", "group": "OH", "length_ang": 1.698, "bond_order": 0.65, "charge": -0.89, "hydrogen_bonds_accepted": 1, "angle_from_the_leaving_atom": 118}, {"atoms": "Si2–O6", "group": "O(O)", "length_ang": 1.814, "bond_order": 0.52, "charge": -0.56, "hydrogen_bonds_accepted": 1, "angle_from_the_leaving_atom": 82}]}, {"point": "saddle 2", "what": "Between the two ends of its descents, Sb5–O6 forms, Si2–Sb5 breaks, O6–O7 breaks and H12 moves from O3 to O7.", "unstable_mode_per_cm": "209i", "that_mode_mostly_changes": ["O6–O7", "Sb5–O6"], "free_energy_at_25_C_kJ_per_mol": {"ωB97M-V": 19.8, "PBE0-D3(BJ)": 18.2, "r²SCAN-D4": -6.3, "LC-ωPBE-D3(BJ)": 42.5, "ωB97M-V in C-PCM": 7.9}, "energy_without_thermal_terms_by_ωB97M-V_kJ_per_mol": -65.3, "centre": "Si2", "centre's_charge": 1.69, "centre's_neighbours": [{"atoms": "Si2–Sb5", "group": "SbH₂, which leaves", "length_ang": 2.922, "bond_order": 0.51, "charge": -0.18}, {"atoms": "Si2–O1", "group": "OH", "length_ang": 1.683, "bond_order": 0.68, "charge": -0.89, "hydrogen_bonds_accepted": 1, "angle_from_the_leaving_atom": 90}, {"atoms": "Si2–O3", "group": "OH", "length_ang": 1.698, "bond_order": 0.63, "charge": -0.9, "hydrogen_bonds_accepted": 1, "angle_from_the_leaving_atom": 171}, {"atoms": "Si2–O4", "group": "OH", "length_ang": 1.671, "bond_order": 0.72, "charge": -0.91, "hydrogen_bonds_accepted": 0, "angle_from_the_leaving_atom": 91}, {"atoms": "Si2–O6", "group": "O(O)", "length_ang": 1.717, "bond_order": 0.64, "charge": -0.56, "hydrogen_bonds_accepted": 1, "angle_from_the_leaving_atom": 72}], "other_changing_bonds": [{"atoms": "Sb5–O6", "length_ang": 2.893, "bond_order": 0.1}, {"atoms": "O6–O7", "length_ang": 1.566, "bond_order": 0.88}]}, {"point": "the products' complex", "molecules": "SbSiH₄O₄⁻ + 4 H₂O", "free_energy_at_25_C_kJ_per_mol": {"ωB97M-V": -427.4, "PBE0-D3(BJ)": -411.2, "r²SCAN-D4": -423.2, "LC-ωPBE-D3(BJ)": -421.9, "ωB97M-V in C-PCM": -419.9}, "energy_without_thermal_terms_by_ωB97M-V_kJ_per_mol": -500.3, "centre": "Si2", "centre's_charge": 1.85, "centre's_neighbours": [{"atoms": "Si2–Sb5", "group": "SbH₂(O), which leaves", "length_ang": 3.335, "bond_order": 0, "charge": 0.83}, {"atoms": "Si2–O1", "group": "OH", "length_ang": 1.654, "bond_order": 0.72, "charge": -0.95, "hydrogen_bonds_accepted": 0}, {"atoms": "Si2–O3", "group": "O", "length_ang": 1.6, "bond_order": 0.88, "charge": -1.05, "hydrogen_bonds_accepted": 3}, {"atoms": "Si2–O4", "group": "OH", "length_ang": 1.664, "bond_order": 0.7, "charge": -0.93, "hydrogen_bonds_accepted": 0}, {"atoms": "Si2–O6", "group": "O(Sb)", "length_ang": 1.643, "bond_order": 0.76, "charge": -1.04, "hydrogen_bonds_accepted": 0}]}], "barrier": {"at_25_C_kJ_per_mol": {"ωB97M-V": 36.2, "PBE0-D3(BJ)": 43.2, "r²SCAN-D4": 39.0, "LC-ωPBE-D3(BJ)": 43.4, "ωB97M-V in C-PCM": 35.3}, "range_over_the_methods_kJ_per_mol": 8.1, "that_range_as_percent_of_ωB97M-V's_barrier": 22, "by_ωB97M-V_it_runs": "from the reactants' complex to saddle 1", "its_parts_by_ωB97M-V_kJ_per_mol": {"energy_in_a_vacuum": 23.3, "the_continuum": 5.0, "zero_point_energy": 2.5, "thermal_enthalpy": -3.9, "minus_T_times_entropy": 9.3}, "the_same_rise_by_the_structures'_B3LYP-D4_kJ_per_mol": 50.9}, "rates": [{"celsius": 25, "barrier_by_ωB97M-V_kJ_per_mol": 36.2, "log10_of_the_rate_per_second_with_1_mol_per_L_of_etchant": {"ωB97M-V": 6.4, "PBE0-D3(BJ)": 5.2, "r²SCAN-D4": 6.0, "LC-ωPBE-D3(BJ)": 5.2, "ωB97M-V in C-PCM": 6.6}, "log10_of_the_dilute_rate_constant_from_the_separate_reactants_by_ωB97M-V_L_per_mol_s": 6.8}, {"celsius": 80, "barrier_by_ωB97M-V_kJ_per_mol": 47.0, "log10_of_the_rate_per_second_with_1_mol_per_L_of_etchant": {"ωB97M-V": 5.9, "PBE0-D3(BJ)": 5.5, "r²SCAN-D4": 6.4, "LC-ωPBE-D3(BJ)": 4.7, "ωB97M-V in C-PCM": 7.2}}], "net_reaction": {"about": "That bond's reaction with the neutral reagent, between separate molecules in the continuum with no explicit water, each at 1 mol/L but for water, which is pure. The path's own products may differ from these, as by taking up water. Against eight measured equilibria, ωB97M-V's net reactions are 28 kJ/mol (109%) too favourable for the four in which HF replaces a borate's OH, and 6 (47%) off on average for the rest.", "smiles": "OO + O[Si](O)(O)[SbH2] >> O + O[Si](O)(O)[O][SbH2]", "free_energy_at_25_C_kJ_per_mol": {"ωB97M-V": -435.1, "PBE0-D3(BJ)": -412.6, "r²SCAN-D4": -425.9, "LC-ωPBE-D3(BJ)": -429.1, "CCSD(T)": -444.3, "ωB97M-V in C-PCM": -425.6}, "energy_without_thermal_terms_by_ωB97M-V_kJ_per_mol": -450.1}, "other_saddles_or_held_points": {"about": "These are the structures' own B3LYP-D4 energies, with no thermal terms, above the reactants' complex. None is on the paths above.", "list": [{"between": ["the products' complex", "an intermediate with the bond broken and a new group on the centre"], "is_a_saddle": true, "energy_kJ_per_mol": 37.5, "changing_bonds_ang": ["Sb–O 3.21", "O–O 1.63"]}, {"between": ["intermediate 1", "an intermediate with the bond broken and a new group on the centre"], "is_a_saddle": true, "energy_kJ_per_mol": 38.1, "changing_bonds_ang": ["Si–Sb 3.17"]}]}, "starts_in_the_search": 6974, "series": ["Si(OH)₃ bound to a dopant, in which what changes is the group that leaves", "Si(OH)₃–SbH₂ with each etchant"], "structures_ang": {"the separate cluster": ["O 0.815 0.222 -1.832", "Si -0.165 0.022 -0.521", "O -1.579 0.790 -0.883", "O -0.522 -1.587 -0.462", "Sb 0.919 0.973 1.632", "H 1.217 1.092 -1.980", "H -2.272 0.823 -0.206", "H 0.156 -2.198 -0.134", "H 1.815 -0.481 1.826", "H -0.384 0.344 2.561"], "the reactants' complex": ["O -1.427 -1.405 -1.252", "Si 0.063 -0.664 -1.152", "O 0.640 -0.706 0.338", "O 1.065 -1.517 -2.171", "Sb -0.255 1.790 -1.972", "O -2.360 -0.763 1.317", "O -1.229 -1.235 2.084", "O 2.933 -1.934 0.922", "O -1.906 1.875 1.490", "O 0.807 1.616 1.600", "H -1.969 -1.238 -0.448", "H -2.274 0.233 1.391", "H 0.896 -1.447 -3.122", "H -0.224 1.323 -3.629", "H 1.441 2.081 -1.978", "H -0.457 -1.085 1.441", "H 3.110 -2.543 0.189", "H 2.074 -1.488 0.675", "H -0.913 1.862 1.537", "H -2.098 2.252 0.617", "H 0.816 0.747 1.098", "H 1.266 2.245 1.024"], "saddle 1": ["O 1.892 -0.631 0.592", "Si 1.625 0.960 0.215", "O 2.979 1.535 1.057", "O 2.002 1.461 -1.326", "Sb -0.337 2.133 1.439", "O -0.537 0.831 -2.082", "O -0.243 0.079 -0.875", "O -1.711 -3.249 0.711", "O -2.486 -0.659 0.304", "O 0.415 -2.474 -0.997", "H 1.393 -1.320 0.104", "H -1.033 1.600 -1.745", "H 1.245 1.355 -1.938", "H -0.953 2.841 -0.001", "H 0.552 3.568 1.799", "H 3.055 2.499 1.084", "H -2.043 -2.316 0.653", "H -1.409 -3.350 1.626", "H -2.562 -0.116 1.103", "H -1.650 -0.326 -0.150", "H -0.268 -2.869 -0.412", "H 0.074 -1.553 -1.162"], "intermediate 1": ["O 1.899 -2.135 1.103", "Si 1.200 -0.584 0.711", "O 2.681 0.218 0.817", "O 0.772 -1.130 -0.838", "Sb -0.562 -0.890 2.679", "O 0.275 0.954 0.453", "O 0.819 1.847 -0.593", "O -0.645 1.350 -2.867", "O -2.431 1.083 0.210", "O -1.821 -0.859 -1.713", "H 2.297 -2.176 1.984", "H 2.613 1.160 0.602", "H 1.135 -2.006 -1.038", "H 0.670 -1.290 3.814", "H -0.613 0.729 3.256", "H 0.295 1.605 -1.402", "H -0.071 1.077 -3.599", "H -1.126 0.529 -2.599", "H -2.806 0.778 1.050", "H -1.450 1.075 0.356", "H -0.918 -1.054 -1.364", "H -2.211 -0.280 -1.021"], "saddle 2": ["O 0.614 -1.538 0.730", "Si 1.169 0.034 0.499", "O 1.947 -0.408 -0.945", "O 2.551 0.516 1.305", "Sb -0.523 0.943 2.701", "O 0.116 1.249 -0.104", "O 0.314 1.738 -1.578", "O -2.594 0.625 -0.368", "O -1.718 -1.956 -0.953", "O -0.040 -0.765 -2.868", "H 0.158 -1.692 1.569", "H 2.431 0.312 -1.373", "H 2.396 0.911 2.176", "H 0.517 0.220 3.884", "H 0.321 2.439 2.864", "H 0.045 0.936 -2.088", "H -3.002 0.691 0.510", "H -1.662 0.904 -0.220", "H -0.934 -1.972 -0.368", "H -2.154 -1.102 -0.724", "H -0.720 -1.237 -2.336", "H 0.767 -0.848 -2.313"], "the products' complex": ["O -1.755 -0.571 1.435", "Si -0.914 -0.960 0.065", "O 0.648 -0.629 0.176", "O -1.255 -2.585 -0.043", "Sb -0.852 1.284 -2.401", "O -1.588 -0.224 -1.241", "O 1.200 1.867 0.784", "O 2.224 -0.971 -1.930", "O 2.049 -1.682 2.159", "O -1.097 1.983 2.264", "H -1.585 0.339 1.778", "H 1.024 0.907 0.524", "H -0.933 -3.035 -0.836", "H -2.350 1.399 -3.245", "H -0.240 0.207 -3.606", "H 1.066 2.366 -0.037", "H 1.613 -0.844 -1.145", "H 1.716 -0.636 -2.684", "H 1.495 -1.288 1.420", "H 1.486 -1.623 2.945", "H -1.694 2.639 1.875", "H -0.257 2.057 1.741"]}, "run_times": ["search by a learned potential (OrbMol-v2) plus a model of solvation, 3 runs (11 to 22 atoms): 100 to 1,757 s each on 16 vCPUs (AMD EPYC, Intel Xeon).", "convergence of saddles, with the descents to their ends, by B3LYP-D4 in C-PCM water, in PySCF, 5 runs (22 atoms): 408 to 1,449 s each on 8 vCPUs (AMD EPYC, Intel Xeon).", "relaxation of the lowest candidates by B3LYP-D4 in C-PCM water, in PySCF, 5 runs (22 atoms): 96 to 484 s each on 8 vCPUs (AMD EPYC, Intel Xeon).", "vibrations by B3LYP-D4 in C-PCM water, in PySCF, 5 runs (22 atoms): 518 to 676 s each on 16 vCPUs (AMD EPYC, Intel Xeon).", "def2-TZVPD single points in PySCF, in four functionals in SMD water, and in ωB97M-V also in C-PCM and a vacuum, 12 runs (3 to 22 atoms): 18 to 1,161 s each on 4 vCPUs (AMD EPYC, Intel Xeon).", "search by a learned potential (OrbMol-v2) plus a model of solvation, 3 runs (3 to 10 atoms): 10 to 101 s each on 4 vCPUs (AMD EPYC).", "relaxation of the lowest candidates by B3LYP-D4 in C-PCM water, in PySCF, 5 runs (3 to 12 atoms): 17 to 139 s each on 4 vCPUs (AMD EPYC).", "vibrations by B3LYP-D4 in C-PCM water, in PySCF, 5 runs (3 to 12 atoms): 7 to 209 s each on 4 vCPUs (AMD EPYC)."]}